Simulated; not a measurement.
{"formula": "Ba3Ir4Ge4", "space_group": "I-43m", "property": "plasma frequency and Fermi velocity", "method": {"name": "r²SCAN", "program": "The DFT code and BoltzTraP2 26.3.1", "known_error": "In our tests on 28 metals, its plasma frequencies missed the measured ones by 13% in the median and were mostly too high, most of all in the magnets Fe and FeSn, at 1.7 and 2.6 times the measured."}, "notes": ["BoltzTraP2 interpolated the bands from 104 irreducible k-points. The sums over the Fermi surface are at 300 K, without spin–orbit coupling. The plasma frequency is Drude's, unscreened. All electrons are taken to have one mean free path λ, which isn't calculated. Correlations that make electrons heavier are left out."], "values": {"plasma_frequency_eV": 2.72, "rms_fermi_velocity_1e5_m_per_s": 3.41, "resistivity_times_mean_free_path_1e-16_ohm_m2": 24.1}, "structure": {"cell": {"a": 7.864}, "sites": [["Ba", "6b", 0, 0.5, 0.5], ["Ir", "8c", 0.1296, 0.1296, 0.1296], ["Ge", "8c", 0.3122, 0.3122, 0.3122]], "relaxed_in": "r²SCAN", "starting_structure": "a calculated one, made by putting other elements into a structure from the Materials Project or the Crystallography Open Database and relaxing it with the learned potential PET-OMat"}, "ground_state": {"method": "r²SCAN", "program": "dft", "energy_above_hull_meV_per_atom": 80, "magnetic_order": "none"}, "notes_on_the_results": {"notes": ["On their own k-mesh, these sums have 0.54 states per eV and atom at the Fermi level."]}, "run_times": {"this_property": ["r²SCAN single point with band energies, 2 runs (11 atoms, 6×6×6 k-mesh): 29 s (bands at 20 k-points) and 42 s (bands at 47 k-points) on 4 vCPUs (Intel Xeon).", "r²SCAN single point with band energies, 3 runs (11 atoms, 6×6×6 k-mesh): from 24 s (bands at 104 k-points) to 91 s (bands at 320 k-points) on 16 vCPUs (Intel Xeon), summing to 3.0 min.", "BoltzTraP2, band interpolation and Boltzmann transport, 3 runs (11 atoms, 5 bands): from 3 s (20 irreducible k-points) to 4 s (104 irreducible k-points) on 4 vCPUs (AMD EPYC), summing to 10 s.", "Together these used 53 vCPU-minutes."]}}